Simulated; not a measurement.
{"fragment": "AlH2(CH3O)", "formula": "AlCH5O", "face": "Al₃Ta(110)", "about": "Part of a network of reactions for the thermal atomic layer deposition of Al3Ta on itself. The slab was cut from the crystal at rev-vdW-DF2's lattice (a = 3.846, c = 8.550 Å), and is 8.1 Å thick, with its lowest 57% of atoms held and Al outermost. In rev-vdW-DF2 it had the lowest surface energy of 23 endings of 9 low-index faces that aren't polar, each in its smallest cell, at chemical potentials midway between those of the film's equilibria with its two neighbouring solids. In rev-vdW-DF2's tests of this slab with Cl, CO and an adatom, a finer k-mesh than the energies' moved an energy of adsorption by up to 0.01 eV (0.7%), a wider cell (where the site was the same) by 0.01 eV (0.6%), and more held layers by 0.04 eV (2.3%), where the percentages are of those energies' mean size.", "method": "Plane-wave PAW DFT. rev-vdW-DF2 made the structures and vibrations, from starts that learned potentials proposed, and r²SCAN+rVV10, optB88-vdW and RPBE are single points on those structures. optB88-vdW is close kin to rev-vdW-DF2, so their agreement shows little, and RPBE has no dispersion, so it binds large fragments too weakly. A star marks what is adsorbed. Each fragment is alone in its cell on a clean face, where a film that grows is crowded and rough. Energies are electronic, with no zero-point energy unless they say so. The slab is Al66Ta18, with its lowest 48 atoms held, in a cell of 1.40 nm² by 25 Å, with a dipole correction. Its k-mesh is 2×2 shifted for structures and 3×3 for energies, which are extrapolated from a Gaussian smearing of 0.2 eV. Each energy had a search for lower electronic states. rev-vdW-DF2's also tested for a magnet, and the other methods have spin only where it found one. Free molecules and solids were relaxed in rev-vdW-DF2 too, in cells and meshes of their own, and each method has one cutoff for them and the slab. Atoms count as bonded within 1.22 times the sum of their covalent radii plus 0.1 Å, and hollows of different stacking aren't told apart. Wavenumbers are with the slab held still, so by the reduced mass the stretch of a bond to one of its atoms is too low, by up to about half where that atom is much the lighter.", "search": "The learned potential PET-MAD relaxed 112 starts, which were made by docking it at random sites. It then tried 64 changes to the lowest. Another learned potential relaxed 144 more starts. DFT relaxed 5 of the proposed structures.", "known_errors": ["Against 9 binding energies of H, O and small molecules on Ru, Rh and Ir, derived from measurements, the mean absolute error was 0.33 eV (29% of the mean size) in rev-vdW-DF2, 0.49 (43%) in r²SCAN+rVV10, 0.33 (29%) in optB88-vdW and 0.29 (25%) in RPBE. In rev-vdW-DF2, all of them were too strong. RPBE's error is mostly that of NH₃ and two alkanes, which it binds too weakly or not at all. In rev-vdW-DF2, 7 differences between them of over 0.2 eV (0.61 on average) were 25% off, and 100% had the right sign. So rev-vdW-DF2 missed our pass mark (0.2 eV and 25%, with differences under 50% off and 85% right in sign). Trends between faces are barely tested. No measured case had a halogen, a precursor or a large ligand, or was on Mo or a compound.", "In all 26 whole reactions that were checked against tabulated enthalpies (of metal halides, carbonyls and RuO₄), all four methods put the way from the gaseous precursor to the film too far uphill, by a mean 1.6 to 1.9 eV a molecule (47% to 57% of the mean size). Their spread doesn't show this error, and how it's shared among the steps is unknown.", "A random 75 early fragments were searched again, about three times as hard and from another seed. In rev-vdW-DF2 that found a state over 0.1 eV lower (3% of a mean formation energy) in 6 of them, by at most 0.8 eV. The larger ones among them had had about 50 to 65 starts on PET-MAD, where later ones have 112."], "first_starts_that_became_something_else_on_PET-MAD": {"AlH(CH3O)* + H*": 14, "AlH2* + CH3O*": 1, "Al(CH3O)* + H2*": 1}, "adsorption_energy_eV": {"reaction": "AlH2(CH3O)(g) → AlH2(CH3O)*", "rev-vdW-DF2": -2.49, "r²SCAN+rVV10": -2.78, "optB88-vdW": -2.46, "RPBE": -1.84, "range": "0.94 eV, 39% of their mean size (0.32 eV without RPBE)", "signs": "agree"}, "formation_energy_eV": {"reaction": "Al(solid) + CH4(g) + H2O(g) → AlH2(CH3O)* + 0.5 H2(g)", "rev-vdW-DF2": -1.24, "r²SCAN+rVV10": -1.29, "optB88-vdW": -1.46, "RPBE": -0.4, "range": "1.06 eV, 97% of their mean size (0.22 eV without RPBE)", "signs": "agree"}, "desorption": {"about": "Whole, by detailed balance with an ideal gas, assuming that every collision sticks with no barrier, on 15 sites a nm². It may react sooner. The adsorbate's atoms vibrate harmonically on a rigid slab, with imaginary modes and those under 50 cm⁻¹ raised to that, which understates the entropy of what is loosely bound.", "°C": [200, 300, 400], "rev-vdW-DF2_zero_point_change_on_adsorbing_eV": 0.05, "free_energy_of_adsorption_at_10_Pa_eV": {"rev-vdW-DF2": [-1.13, -0.86, -0.59], "r²SCAN+rVV10": [-1.42, -1.15, -0.88], "optB88-vdW": [-1.11, -0.83, -0.56], "RPBE": [-0.48, -0.21, 0.06]}, "log10_rate_constant_per_s": {"rev-vdW-DF2": [-8.0, -3.6, -0.5], "r²SCAN+rVV10": [-11.1, -6.1, -2.6], "optB88-vdW": [-7.8, -3.4, -0.3], "RPBE": [-1.1, 2.1, 4.4], "range": [10.0, 8.2, 7.0], "range_without_RPBE": [3.3, 2.7, 2.3]}}, "in_rev-vdW-DF2": {"bonded": "Al to 4 Al and 1 Ta; O to 1 Al; H to 1 Al", "bonds_to_the_slab_Å": {"Al1–Al(s)": [2.7, 2.88, 3.0, 3.17], "Al1–Ta(s)": [2.78], "O6–Al(s)": [1.89], "H7–Al(s)": [1.76]}, "own_bonds_Å": {"C2–H3": 1.1, "C2–H4": 1.1, "C2–H5": 1.1, "Al1–O6": 1.87, "C2–O6": 1.44, "Al1–H7": 1.81, "Al1–H8": 1.6}, "bader_charge_e": -0.78, "bader_charges_e": {"Al1": 1.72, "C2": 0.47, "H3": 0.01, "H4": 0.02, "H5": 0.03, "O6": -1.46, "H7": -0.85, "H8": -0.71}, "work_function_eV": {"clean": 4.01, "with_it": 3.92}, "d_band_centre_of_the_bonded_atoms_when_clean_eV": 0.47, "largest_move_of_a_slab_atom_Å": 0.15, "wavenumbers_cm-1": "55 85 107 141 196 205 238 341 460 482 547 620 999 1108 1131 1156 1264 1419 1440 1446 1804 2927 2998 3020", "poses_and_their_eV_above_it_on_the_structures_mesh": [["Al to 4 Al and 1 Ta; O to 1 Al; H to 1 Al", 0.0], ["Al to 2 Al and 1 Ta; O to 1 Al; H to 1 Al", 0.03], ["Al to 2 Al and 1 Ta; H to 1 Al (×2)", 0.56]], "structure_Å": "Al1 0.00 0.00 1.49; C2 1.72 -1.86 3.08; H3 2.71 -1.39 3.07; H4 1.82 -2.95 3.15; H5 1.14 -1.48 3.94; O6 1.01 -1.53 1.87; H7 1.13 1.38 1.78; H8 -1.00 0.23 2.72; Ta(s) -0.24 -0.12 -1.27; Al(s) 1.19 -2.24 0.13; Al(s) -1.60 2.02 -0.05; Al(s) -1.61 -2.23 -0.07; Al(s) 1.18 2.02 0.14"}, "run_times": ["a search for a fragment's poses with the learned potential PET-MAD (92 atoms): 946 s on 16 vCPUs (Intel Xeon).", "relaxations with a learned potential, and not DFT (92 atoms): 29 s on one shared H100.", "rev-vdW-DF2 relaxation of a slab, 6 runs (84 to 92 atoms): 35 to 239 s each on 16 vCPUs (AMD EPYC, Intel Xeon).", "rev-vdW-DF2 single point on a slab, with a search for lower electronic states, 4 runs (84 to 92 atoms): 18 to 250 s each on 16 vCPUs (AMD EPYC).", "r²SCAN+rVV10 single point on a slab, with a search for lower electronic states, 2 runs (84 to 92 atoms): 121 to 126 s each on 16 vCPUs (AMD EPYC).", "optB88-vdW single point on a slab, with a search for lower electronic states, 2 runs (84 to 92 atoms): 29 to 50 s each on 16 vCPUs (AMD EPYC).", "RPBE single point on a slab, with a search for lower electronic states, 2 runs (84 to 92 atoms): 28 to 99 s each on 16 vCPUs (AMD EPYC, Intel Xeon).", "rev-vdW-DF2 force constants of an adsorbate by finite differences in the DFT code, 2 runs (92 atoms): 367 to 1,198 s each on 16 vCPUs (AMD EPYC, Intel Xeon)."]}